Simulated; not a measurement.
{"formula": "Ca2Pd3CuSb4", "space_group": "P-4m2", "property": "optical response and colour of a metal", "method": {"name": "r²SCAN", "program": "dft", "known_error": "In our tests on 21 metals, its reflectance near 633 nm missed the measured one by 4 percentage points in the median, but by 19 to 28 in copper, TiN and AuAl₂, and in an earlier test by 38 in VN."}, "notes": ["The spectrum is that of independent particles, without local fields or spin–orbit coupling. The free electrons' damping isn't calculated, but taken as 0.1 eV. The transitions between bands are smeared by 0.1 eV, and their lifetimes, which would smooth peaks and dips, are left out.", "A reflectance is a flat surface's at normal incidence, and the colour is that of its mirror reflection in daylight. They and ε are means over polarisations. The film is free-standing and has that mean ε, and the sunlight is AM1.5G. The sphere is far smaller than the wavelength, and a value for a range is a mean over photon energy. The dip is the lowest clear local minimum from 390 to 750 nm, and its place is only rough.", "The lowest plasmon is taken as the first energy at which ε₁ rises through zero with an ε₂ under 2, or under 5 if that zero is sharp. The strongest peak of energy loss can lie far higher."], "values": {"unscreened_plasma_energy_of_free_electrons_eV": 4.06, "least_unscreened_plasma_energy_over_polarisations_eV": 3.54, "polarisation_of_plasmon_and_onset": "across c", "lowest_plasmon_eV": 2.19, "interband_onset_eV": null, "width_of_clear_window_above_plasmon_eV": 0.0, "reflectance_percent": {"450 nm": 38, "550 nm": 26, "633 nm": 51, "650 nm": 54}, "permittivity_at_633_nm": {"ε1": -3.5, "ε2": 6.4}, "dip_in_reflectance": {"wavelength_nm": 540, "reflectance_percent": 25}, "interband_ε2": {"0.5 eV": 79, "0.75 eV": 40, "1 eV": 31, "1.25 eV": 19, "1.5 eV": 12, "2 eV": 5.9, "3 eV": 10, "5 eV": 7.8}, "plasmonic_quality_−ε1/ε2_at_633_nm": 0.55, "colour_CIELAB": {"L*": 64, "a*": 20, "b*": -5, "C*": 20}, "sunlight_absorbed_by_an_opaque_piece_percent": 42, "daylight_through_a_10_nm_film_percent": 56, "width_of_hyperbolic_range_eV": 0.0, "absorption_of_a_small_sphere_in_water_um2_per_um3": {"400 to 700 nm": 23, "700 to 1350 nm": 7.3}, "mean_interband_ε2_from_800_to_2500_nm": 32}, "structure": {"cell": {"a": 4.492, "c": 11.085}, "sites": [["Ca", "2g", 0, 0.5, 0.2326], ["Pd", "1a", 0, 0, 0], ["Pd", "2g", 0, 0.5, 0.6356], ["Cu", "1b", 0.5, 0.5, 0], ["Sb", "1c", 0.5, 0.5, 0.5], ["Sb", "1d", 0, 0, 0.5], ["Sb", "2g", 0, 0.5, 0.8705]], "relaxed_in": "r²SCAN", "starting_structure": "a calculated one from the Alexandria database"}, "ground_state": {"method": "r²SCAN", "program": "dft", "energy_above_hull_meV_per_atom": 43, "magnetic_order": "none"}, "notes_on_the_results": {"notes": ["The free electrons' plasma energy is 4.06 eV (4.3 across c and 3.5 along c). The plasmon is given for light polarised across c, where the crystal conducts best. With the transitions between bands, the lowest plasmon lies at 2.19 eV, where that polarisation's ε₁ rises through zero and ε₂, with the free electrons' part, is 4.8. With such a loss a zero counts only if its width is under a fifth of its energy, and this one's width is 0.42 eV. By axis, the lowest plasmons are: 2.19 eV across c and none under 8 eV (a zero at 2.08 eV is too damped) along c.", "Up to 8 eV, the mean ε₂ of the transitions between bands has a local peak of 10 at 3.0 eV. For light polarised across c, the ε₂ of the transitions between bands is already over 1 at 0.3 eV, the lowest energy that is looked at, so no onset is given. It is over 1 at the plasmon, so no clear window, in which it would stay under 1, opens there.", "At 633 nm, by axis, ε is −4.6 + 6.3i across c and −1.3 + 6.7i along c. Depending on the polarisation, it reflects 56% across c and 41% along c, a contrast of 15 points.", "Between 0.5 and 5 eV, a small sphere of it in water absorbs with its most prominent peak at 2.08 eV, where its cross-section for each volume is 37 μm² per μm³ and ε is −2.5 + 5.2i for the polarisation that absorbs most. By 5 eV that cross-section has risen further, to 59. The sphere's plasmon needs ε₁ near −3.5 and a small ε₂.", "From 5.92 eV to 6.78 eV, ε₁ is negative for one polarisation and positive for another, and that is the widest of several such stretches. But to count as hyperbolic it has to be larger in size than ε₂ in both, and no such range is 0.05 eV wide. Within that stretch it comes nearest at 6.45 eV, where ε is −1.1 + 5.8i across c and 1.1 + 6.2i along c."]}, "run_times": {"this_property": ["r²SCAN single point with independent-particle optics (10 atoms, 256 k-points, 128-point k-mesh for the optics, 167 bands, k·p interpolation between the k-points): 2.0 min on 4 vCPUs (AMD EPYC)."]}}